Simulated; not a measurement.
{"formula": "Y4AgS2", "space_group": "Cmcm", "property": "orbital make-up of the electronic states", "method": {"name": "r²SCAN, with Löwdin's projections of the states", "program": "our DFT code", "known_error": "In our tests on 61 crystals, our DFT code and VASP agreed within 0.05 eV on a centre and 1 point on a share nine times in ten, but another choice of orbitals often changes a share by 10 to 60% of itself, and typically moves a centre by 0.1 eV, or by 0.3 for an early metal's d and 0.7 for a metal's p."}, "notes": ["Our DFT code projects the states on free atoms' orbitals, made orthogonal by Löwdin's method, and our own script averages over energy, so counts and shares are approximate.", "A shell's centre is the mean energy of the middle 80% of its filled states, over all its element's atoms, and its marks are the means around their 10% and 90% points. Its count includes its share of the bonds, so a formally empty shell has one too.", "Energies are from the Fermi level, and states are counted down to −12 eV, or −17 for Y 4d and S 3p. A shell may have gaps between its marks, so its centre is a mean and needn't be a level. Weight in a distant band can pull a mark far out, and the centre too.", "Densities of states are of both spins, and are converged to about 5%, except beside narrow peaks and in dips. Those at the Fermi level are averaged over about 0.1 eV, so beside a steep edge they take in its tail.", "The rest of the states lies in shells that aren't named, such as most elements' outer s, or in no orbital, as between the atoms. Most metals' empty p shells aren't projected on, so their neighbours' counts and shares take in part of that weight.", "The d shell of Y is wide enough to take in part of the neighbours' states, so its weight in the filled states and at the Fermi level can be too high."], "structure": {"cell": {"a": 3.909, "b": 12.826, "c": 13.656}, "sites": [["Y", "4a", 0, 0, 0], ["Y", "4c", 0, 0.4382, 0.25], ["Y", "8f", 0, 0.2723, 0.6194], ["Ag", "4c", 0, 0.112, 0.25], ["S", "8f", 0, 0.3634, 0.0598]], "relaxed_in": "r²SCAN", "starting_structure": "a calculated one from the Alexandria database"}, "values": {"filled_shells": {"Y 4d": {"electrons_per_atom": 2.1, "centre_eV": -2.31, "lower_mark_eV": null, "upper_mark_eV": -0.3}, "Ag 4d": {"electrons_per_atom": 9.7, "centre_eV": -5.13, "lower_mark_eV": -5.4, "upper_mark_eV": -4.9}, "S 3p": {"electrons_per_atom": 4.6, "centre_eV": -5.18, "lower_mark_eV": -6.0, "upper_mark_eV": -4.3}}, "states_at_the_fermi_level_per_eV_per_atom": 0.47, "mean_states_per_eV_per_atom_in_ranges_from_the_fermi_level": {"−1.5 to 0 eV": 0.65, "−0.3 to 0 eV": 0.61, "0 to 0.3 eV": 0.61, "0 to 1.5 eV": 0.57}, "shares_at_the_fermi_level_percent": {"Y 4d": 80, "S 3p": 3, "Ag 4d": 2, "the rest": 15}, "states_at_the_fermi_level_per_eV_per_atom_of_its_element": {"Y 4d": 0.66, "Ag 4d": 0.052, "S 3p": 0.052}}, "ground_state": {"method": "r²SCAN", "program": "our DFT code", "energy_above_hull_meV_per_atom": 1, "magnetic_order": "none"}, "notes_on_the_results": {"notes": ["Part of Y 4d lies far down, among the s bands, which pull its lower mark down to −7.7 eV, so that isn't given as a value.", "Within 1.5 eV of the Fermi level the density of states, per eV and atom and averaged over about 0.1 eV, is highest (1.34) at −0.85 eV. It stays above half of that from −1.08 to −0.58 eV. Within 1.5 eV of the Fermi level it is lowest (0.13) at the lower end of that range."]}, "run_times": {"this_property": ["Our DFT code, r²SCAN single point with density of states (14 atoms, 300 k-points, 1,620-point k-mesh for the density of states): 53 s on 16 vCPUs (AMD EPYC)."]}}